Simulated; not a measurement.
{"formula": "Ti5Sb", "space_group": "Cmmm", "property": "magnetic ground state among collinear orders", "method": {"name": "r²SCAN", "program": "dft", "known_error": "On metals with no moment on V to Ni or in an f shell in our tests, it told rightly whether a magnet has a net moment or is an antiferromagnet in 4 of 7, gave moments to 7 of 18 that have no magnetic order, and made weak magnets' moments several times too large. Its competing phases and elements may have used any of our builds. Put on one zero, their energies agreed within 0.13 meV per atom in nine of ten, but about one magnetic run in fifty ended in another state."}, "notes": ["The moments are spins alone, and a site's is that within a sphere whose radius is about 0.4 of its atom's shortest bond.", "A label such as Ti1 counts that element's sites, in the structure's order.", "The values with spin–orbit coupling rest on a further run, with no atom moved and the spins started along c. All the others leave it out.", "r²SCAN can give a metal moments that are too large, or that the real one lacks, and can choose the wrong order."], "caution": "Some of these results are doubtful; see the notes after them.", "values": {"magnetic_order": "antiferromagnetic", "kind_of_order_is_decided_in_this_method": true, "net_moment_μB_per_formula_unit": 0.0, "site_moments_μB": {"Ti1": [0.87, -0.87], "Ti2": [0.49, -0.49]}, "with_spin_orbit": {"sizes_of_spin_moments_μB": {"Ti": {"from": 0.0, "to": 0.87}}}, "without_it_on_the_same_k_points": {"sizes_of_spin_moments_μB": {"Ti": {"from": 0.0, "to": 0.87}}}, "list_of_orders": [{"order": "spins opposed in half of the Ti3–Ti3 pairs at 2.87 Å, none of the Ti1–Ti1 pairs at 3.99 Å and all at 4.05 Å", "energy_meV_per_magnetic_atom": -7.5}, {"order": "the ground state's order (spins opposed in all of the Ti2–Ti2 pairs at 2.89 Å, all of the Ti1–Ti1 pairs at 3.99 Å and none at 4.05 Å)", "energy_meV_per_magnetic_atom": -7.2}, {"order": "spins opposed in all of the Ti2–Ti3 pairs at 2.86 Å, all of the Ti3–Ti3 pairs at 2.87 Å, all of the Ti2–Ti2 pairs at 2.89 Å, none of the Ti1–Ti1 pairs at 3.99 Å and none at 4.05 Å", "energy_meV_per_magnetic_atom": -6.5}, {"order": "parallel spins (0.5 μB on only 1/5 of the Ti)", "energy_meV_per_magnetic_atom": 0}]}, "structure": {"cell": {"a": 4.114, "b": 13.203, "c": 3.938}, "sites": [["Ti", "2a", 0, 0, 0], ["Ti", "4i", 0, 0.3288, 0], ["Ti", "4j", 0, 0.172, 0.5], ["Sb", "2c", 0.5, 0, 0.5]], "relaxed_in": "r²SCAN", "starting_structure": "a calculated one from the Alexandria database"}, "ground_state": {"method": "r²SCAN", "program": "dft", "energy_above_hull_meV_per_atom": 29}, "notes_on_the_results": {"notes": ["By their coarse meshes of k-points, the list's energies can be several meV off.", "Spins are opposed in all of the Ti2–Ti2 pairs at 2.93 Å and in all of the Ti1–Ti2 pairs at 3.06 Å.", "This is the lowest state found from seven collinear starts. The list's distances and energies, per magnetic atom, are from rougher runs with fewer k-points, on the structure relaxed from parallel spins. With the two compared states relaxed and with the full k-points, this state lies 8.1 meV per magnetic atom below parallel spins. The order that is lowest in the list has no final run to set against this one, so the pattern of the opposed spins is in doubt. The list leaves out further states, from −3.8 up. The atoms that count as magnetic here are 3/5 of the Ti."]}}